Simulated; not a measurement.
{"formula": "KNa2AgO2", "space_group": "Pnnm", "property": "effective masses", "method": {"name": "r²SCAN without spin–orbit coupling or phonons, as the bare bands' conductivity masses, averaged over each edge's carriers at 300 K", "program": "The DFT code and BoltzTraP2 26.3.1", "known_error": "We have no test on bands as narrow as its holes', whose masses depend strongly on the functional, and whose real carriers often hop as small polarons, while in our tests the electrons' masses of 12 semiconductors were 8% off HSE06's."}, "notes": ["A carrier's mass is the harmonic mean over directions.", "The distance to the next band is the least at one k-point, among the states within 0.1 eV of the edge.", "Values are capped at 50 mₑ. A heavier mass is only rough, and the interpolation's noise can make it far too light.", "Coordinates of k are in the reciprocal axes of the conventional cell.", "The remaining notes are on the crystal's structure and ground state.", "r²SCAN puts Cu's and Ag's filled d levels too high, so such a compound's gap is typically 0.8 to 1.5 eV too narrow, and can close."], "structure": {"cell": {"a": 5.494, "b": 10.142, "c": 3.866}, "sites": [["K", "2a", 0, 0, 0], ["Na", "4g", 0.407, 0.2324, 0], ["Ag", "2c", 0, 0.5, 0], ["O", "4g", 0.2505, 0.6465, 0]], "relaxed_in": "r²SCAN", "starting_structure": "a calculated one, made by putting other elements into a structure from the Materials Project or the Crystallography Open Database and relaxing it with the learned potential PET-OMat"}, "values": {"electron_mass_mₑ": 1.0, "electron_masses_by_direction_mₑ": {"along b": 0.86, "along c": 1.1, "along a": 1.2}, "electron_density_of_states_mass_mₑ": 1.0, "effective_density_of_conduction_states_at_300_K_per_cm3": 2.6e+19, "conduction_bottom_at": "Γ", "distance_to_the_next_conduction_band_eV": 0.87, "hole_mass_mₑ": 7.3, "hole_masses_by_direction_mₑ": {"along c": 3.7, "along a": 7.8, "along b": "over 50"}, "hole_density_of_states_mass_mₑ": 12, "effective_density_of_valence_states_at_300_K_per_cm3": 1e+21, "valence_top_at": "zone-boundary point k = (0.5, 0.5, 0)", "distance_to_the_next_valence_band_eV": 0.0}, "ground_state": {"method": "r²SCAN", "program": "dft", "energy_above_hull_meV_per_atom": 8, "magnetic_order": "none"}, "notes_on_the_results": {"notes": ["Holes, whose edge lies at the zone-boundary point k = (0.5, 0.5, 0): 3.73 mₑ along c, 7.84 along a and 62 along b, with a harmonic mean of 7.29. Their density-of-states mass, with all bands and valleys, is 11.7 mₑ. Two bands meet at the edge, to within 5 meV."]}, "run_times": {"this_property": ["r²SCAN single point with band energies, 3 runs (12 atoms, 48 k-points): from 13 s (bands at 1 k-point) to 25 s (bands at 54 k-points) on 4 vCPUs (Intel Xeon), summing to 52 s.", "r²SCAN single point with band energies, 4 runs (12 atoms, 48 k-points): from 9 s (bands at 249 k-points) to 17 s (bands at 320 k-points) on 16 vCPUs, summing to 46 s.", "BoltzTraP2, band interpolation and Boltzmann transport (12 atoms, 6 bands, 533 irreducible k-points): 16 s on 4 vCPUs (Intel Xeon).", "Together these used 17 vCPU-minutes."]}}